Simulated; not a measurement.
{"material": "amorphous Ti₂Y₂O₇ on Ge₇Sn", "family": "amorphous insulators on silicon, germanium and other cubic channels", "design": {"channel": "Ge7Sn", "host": "Y", "guest": "Ti", "share": 0.5, "nitrogen": 0}, "what": "one cell of amorphous Ti₂Y₂O₇", "formula": "Ti18Y18O63", "method": "Quenched from the melt with the learned potential PET-MAD, which also gave the vibrations, and relaxed with its cell in r²SCAN (our DFT code). The gap with vibrations is from one snapshot, so its difference from the gap at rest is noisy. A gap is at Γ. It passes over one filled level for every 20 anions, and up to as many empty ones that are spread over fewer than ten atoms. The optical permittivity is from r²SCAN in VASP.", "check_against_measurements": {"summary": "This method failed its check, against internal photoemission from one group on 12 channels and photoemission from seven groups on silicon. Between channels, a change in the insulator's conduction edge over the channel's valence edge was 0.68 eV off (root mean square), where 0.5 was allowed and predicting no change gives 0.70. A change of insulator was 0.69 eV off for electrons, against 0.64, and 0.87 for holes, against 0.92. Without silica, both were about twice as far off as predicting no change. Against internal photoemission, the conduction edges of insulators other than silica lay 0.5 eV too low on silicon, on average, and 0.5 eV too high on germanium. Barriers for holes were 0.7 eV too high on average, and Al₂O₃'s and HfO₂'s on silicon 0.9 to 2.3 eV too high. Nine of the alloy channels weren't compared, SiGe among them. The channel's gap, which the barrier for electrons subtracts, is unchecked, as are the density, the permittivity and the bonds.", "properties": {}}, "caveats": ["By our own rule, a cell is partly crystallised if its cations' strongest Bragg peak is over half a perfect crystal's. Glassy ones have 0.15 to 0.4 of it, and some lie between.", "The hybrid's gaps of these glasses can miss those of real films by about 2 eV either way. Silica's is 9.9 eV against a measured 8.9 (Afanas'ev and Stesmans, 2000)."], "quench_ps": 13.8, "partly_crystallised": false, "density_g_cm3": 4.357, "optical_permittivity_zz": 4.173, "gap_ev": {"r2scan": 3.567, "hse06": 4.796, "dielectric_dependent_pbe0": 5.466, "dielectric_dependent_pbe0_with_vibrations": 5.253}, "cations": {"Ti": {"anions_around": 5.389, "median_bond_angstrom": 1.904}, "Y": {"anions_around": 7.111, "median_bond_angstrom": 2.317}}, "largest_force_left_ev_angstrom": 0.048, "structure_from_learned_potential": {"lattice_angstrom": [[11.065, 0.0, 0.0], [0.0, 11.065, 0.0], [0.0, 0.0, 11.065]], "sites_fractional": [["Ti", 0.9626, 0.1996, 0.6231], ["Ti", 0.7191, 0.6002, 0.6494], ["Ti", 0.7292, 0.7419, 0.918], ["Y", 0.901, 0.8822, 0.1778], ["Y", 0.7668, 0.6788, 0.3898], ["O", 0.5203, 0.5247, 0.9588], ["O", 0.3258, 0.3938, 0.9662], ["Ti", 0.4441, 0.3075, 0.0885], ["O", 0.0693, 0.7391, 0.3809], ["O", 0.3233, 0.0477, 0.6727], ["O", 0.0715, 0.0124, 0.2129], ["O", 0.5718, 0.6174, 0.3213], ["O", 0.3816, 0.961, 0.1475], ["Ti", 0.9226, 0.3516, 0.1001], ["O", 0.2898, 0.8054, 0.6705], ["O", 0.546, 0.5262, 0.6531], ["O", 0.8139, 0.6103, 0.9427], ["O", 0.8317, 0.452, 0.2113], ["Y", 0.1608, 0.9635, 0.7774], ["O", 0.2543, 0.1411, 0.0192], ["Y", 0.3094, 0.3646, 0.3302], ["O", 0.8571, 0.6826, 0.5912], ["Ti", 0.9027, 0.9995, 0.8734], ["O", 0.8061, 0.1347, 0.8817], ["Y", 0.0161, 0.6577, 0.9469], ["O", 0.1877, 0.5318, 0.3296], ["Y", 0.4713, 0.7201, 0.667], ["Y", 0.007, 0.5961, 0.2378], ["O", 0.3122, 0.7646, 0.3151], ["O", 0.6351, 0.3204, 0.7925], ["O", 0.3007, 0.9218, 0.9252], ["O", 0.4188, 0.2193, 0.2235], ["O", 0.4434, 0.2565, 0.6483], ["O", 0.794, 0.2133, 0.6553], ["O", 0.3945, 0.4632, 0.1698], ["Y", 0.7816, 0.084, 0.3621], ["Y", 0.118, 0.1185, 0.3952], ["O", 0.803, 0.4795, 0.7232], ["O", 0.3454, 0.5984, 0.7788], ["O", 0.6547, 0.7205, 0.7703], ["Y", 0.9824, 0.4956, 0.6159], ["O", 0.8392, 0.6974, 0.2112], ["O", 0.7474, 0.2803, 0.4018], ["O", 0.2518, 0.3427, 0.7398], ["Ti", 0.5438, 0.5274, 0.4708], ["Ti", 0.2066, 0.6627, 0.4208], ["Y", 0.4455, 0.4088, 0.7907], ["O", 0.4785, 0.1852, 0.9692], ["Ti", 0.2013, 0.6624, 0.7337], ["O", 0.6046, 0.099, 0.4449], ["O", 0.4865, 0.3824, 0.4345], ["Ti", 0.3867, 0.0373, 0.9985], ["O", 0.8037, 0.3507, 0.9848], ["O", 0.56, 0.9643, 0.0014], ["O", 0.7091, 0.4979, 0.4975], ["O", 0.1142, 0.1456, 0.6695], ["O", 0.4185, 0.7232, 0.0881], ["Y", 0.9567, 0.8683, 0.5369], ["Y", 0.4637, 0.0466, 0.3234], ["Y", 0.6179, 0.2624, 0.5591], ["O", 0.8367, 0.8816, 0.3792], ["O", 0.0284, 0.2452, 0.021], ["O", 0.2988, 0.0401, 0.4143], ["O", 0.981, 0.3189, 0.5071], ["O", 0.1014, 0.7746, 0.8128], ["Ti", 0.3039, 0.9407, 0.551], ["Y", 0.2401, 0.8121, 0.1092], ["Ti", 0.8738, 0.3672, 0.3642], ["O", 0.0496, 0.7614, 0.1138], ["O", 0.0856, 0.5409, 0.7966], ["O", 0.4503, 0.8693, 0.498], ["O", 0.9733, 0.3201, 0.7551], ["O", 0.9395, 0.2576, 0.2544], ["O", 0.1484, 0.6166, 0.5794], ["O", 0.3916, 0.6284, 0.4854], ["O", 0.2355, 0.266, 0.4848], ["O", 0.8444, 0.8592, 0.9532], ["O", 0.177, 0.2326, 0.2379], ["Ti", 0.3694, 0.5544, 0.0321], ["Ti", 0.4668, 0.7494, 0.3789], ["Ti", 0.7929, 0.3102, 0.8002], ["Y", 0.1324, 0.3672, 0.8906], ["O", 0.557, 0.8626, 0.2742], ["O", 0.9415, 0.0795, 0.4895], ["O", 0.2206, 0.6285, 0.0134], ["O", 0.0223, 0.4791, 0.0603], ["O", 0.9442, 0.965, 0.7215], ["O", 0.045, 0.0155, 0.9438], ["Ti", 0.1209, 0.141, 0.1142], ["Ti", 0.2825, 0.2213, 0.6355], ["O", 0.9285, 0.5267, 0.4101], ["Ti", 0.5308, 0.8403, 0.1108], ["O", 0.1389, 0.9296, 0.5428], ["Y", 0.6737, 0.1504, 0.0255], ["Y", 0.6804, 0.5129, 0.0812], ["O", 0.6165, 0.7085, 0.5267], ["O", 0.768, 0.0462, 0.1676], ["O", 0.6044, 0.3267, 0.1095], ["O", 0.646, 0.7295, 0.0574]]}, "structure_after_r2scan": {"lattice_angstrom": [[11.285, 0.141, -0.453], [0.141, 10.822, 0.39], [-0.453, 0.39, 10.863]], "sites_fractional": [["Ti", 0.9604, 0.1782, 0.6348], ["Ti", 0.7183, 0.5956, 0.6535], ["Ti", 0.7393, 0.7448, 0.9156], ["Y", 0.9229, 0.88, 0.2026], ["Y", 0.7596, 0.6827, 0.3908], ["O", 0.52, 0.4963, 0.969], ["O", 0.3162, 0.4058, 0.965], ["Ti", 0.4603, 0.3351, 0.0913], ["O", 0.0581, 0.7492, 0.3722], ["O", 0.3286, 0.0477, 0.6842], ["O", 0.0779, 0.0134, 0.2321], ["O", 0.5554, 0.6278, 0.3242], ["O", 0.3115, 0.014, 0.1457], ["Ti", 0.9458, 0.3327, 0.1085], ["O", 0.2929, 0.8048, 0.6829], ["O", 0.5497, 0.5183, 0.6624], ["O", 0.8262, 0.6083, 0.9439], ["O", 0.8475, 0.4471, 0.2039], ["Y", 0.1704, 0.9667, 0.7774], ["O", 0.2303, 0.1577, 0.9573], ["Y", 0.3068, 0.3737, 0.3155], ["O", 0.8548, 0.6746, 0.5987], ["Ti", 0.9291, 0.0044, 0.8954], ["O", 0.8168, 0.1251, 0.8985], ["Y", 0.0206, 0.6574, 0.933], ["O", 0.1819, 0.5423, 0.3272], ["Y", 0.47, 0.7126, 0.6707], ["Y", 0.9948, 0.5888, 0.2366], ["O", 0.2988, 0.7753, 0.3058], ["O", 0.6431, 0.2973, 0.8249], ["O", 0.3124, 0.9285, 0.925], ["O", 0.421, 0.2355, 0.2204], ["O", 0.4483, 0.2553, 0.6428], ["O", 0.7881, 0.214, 0.6571], ["O", 0.3895, 0.4829, 0.1587], ["Y", 0.7734, 0.0771, 0.3584], ["Y", 0.1037, 0.1404, 0.4055], ["O", 0.8093, 0.4669, 0.7339], ["O", 0.3557, 0.5904, 0.7943], ["O", 0.658, 0.7186, 0.7689], ["Y", 0.9815, 0.4881, 0.6196], ["O", 0.8326, 0.7066, 0.2143], ["O", 0.7415, 0.2799, 0.3934], ["O", 0.2581, 0.3323, 0.7394], ["Ti", 0.5389, 0.5271, 0.4763], ["Ti", 0.2009, 0.6721, 0.4161], ["Y", 0.4496, 0.386, 0.7974], ["O", 0.4659, 0.2125, 0.9672], ["Ti", 0.2025, 0.6601, 0.7393], ["O", 0.6005, 0.0911, 0.4346], ["O", 0.4843, 0.3851, 0.4271], ["Ti", 0.3672, 0.0643, 0.9928], ["O", 0.8192, 0.3416, 0.9911], ["O", 0.5377, 0.9793, 0.0256], ["O", 0.7025, 0.4949, 0.507], ["O", 0.1235, 0.1473, 0.6432], ["O", 0.4138, 0.7356, 0.0782], ["Y", 0.9712, 0.8571, 0.5502], ["Y", 0.4441, 0.0498, 0.3223], ["Y", 0.6133, 0.2483, 0.5453], ["O", 0.837, 0.8749, 0.3915], ["O", 0.0267, 0.2145, 0.03], ["O", 0.3016, 0.0799, 0.4337], ["O", 0.9722, 0.3121, 0.5153], ["O", 0.0792, 0.7802, 0.7664], ["Ti", 0.3042, 0.9512, 0.5558], ["Y", 0.2292, 0.823, 0.0954], ["Ti", 0.8696, 0.3628, 0.3692], ["O", 0.0513, 0.7441, 0.111], ["O", 0.0895, 0.5328, 0.7959], ["O", 0.4376, 0.8743, 0.4962], ["O", 0.9795, 0.2929, 0.7655], ["O", 0.9507, 0.2488, 0.2777], ["O", 0.1509, 0.6202, 0.5802], ["O", 0.3863, 0.6297, 0.4882], ["O", 0.2228, 0.3, 0.4774], ["O", 0.8568, 0.8578, 0.9364], ["O", 0.1842, 0.2334, 0.226], ["Ti", 0.3634, 0.5661, 0.9985], ["Ti", 0.4559, 0.7541, 0.3778], ["Ti", 0.7977, 0.2964, 0.8039], ["Y", 0.1388, 0.341, 0.8945], ["O", 0.5351, 0.871, 0.2685], ["O", 0.9328, 0.0709, 0.4957], ["O", 0.2209, 0.6621, 0.964], ["O", 0.0371, 0.4652, 0.0656], ["O", 0.9618, 0.0058, 0.7363], ["O", 0.0761, 0.9725, 0.9762], ["Ti", 0.1496, 0.1168, 0.1218], ["Ti", 0.2868, 0.227, 0.6253], ["O", 0.9145, 0.5277, 0.4145], ["Ti", 0.5396, 0.8263, 0.1064], ["O", 0.1429, 0.9363, 0.5311], ["Y", 0.668, 0.1526, 0.0162], ["Y", 0.701, 0.4906, 0.0603], ["O", 0.609, 0.709, 0.5279], ["O", 0.7806, 0.0376, 0.1648], ["O", 0.6226, 0.313, 0.1231], ["O", 0.6449, 0.7199, 0.0409]]}, "run_times": ["r²SCAN and HSE06 on the channel's crystal in our DFT code (8 atoms): 55 s on 16 vCPUs (Intel Xeon).", "melt, quench and vibrations of the glass with PET-MAD, 6 runs (99 atoms): 2,020 to 2,360 s each on 4 vCPUs (AMD EPYC).", "r²SCAN relaxation of the glass in our DFT code, 6 runs (99 atoms): 101 to 805 s each on 16 vCPUs (AMD EPYC, Intel Xeon).", "levels of the glass in our DFT code, once with HSE06 and twice with dielectric-dependent PBE0, 6 runs (99 atoms): 215 to 1,195 s each on 16 vCPUs (AMD EPYC, Intel Xeon).", "melt and quench of the insulator on the channel with PET-MAD, 10 runs (236 atoms): 1,114 to 2,217 s each on 16 vCPUs (AMD EPYC).", "r²SCAN relaxation of the stack in our DFT code, 10 runs (236 atoms): 266 to 1,112 s each on 16 vCPUs (AMD EPYC, Intel Xeon)."]}